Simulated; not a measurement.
{"formula": "BaSrMnSe3", "space_group": "Pnma", "property": "magnetic ground state among collinear orders", "method": {"name": "r²SCAN+rVV10", "program": "dft", "known_error": "On insulators without a U in our tests, it told rightly whether a magnet has a net moment or is an antiferromagnet in 124 of 135, missed measured ordered moments by 0.4 μB on average, and gave an order to 9 of 22 that really have none. Its competing phases and elements may have used any of our builds. Put on one zero, their energies agreed within 0.13 meV per atom in nine of ten, but about one magnetic run in fifty ended in another state."}, "notes": ["The moments are spins alone, and a site's is that within a sphere whose radius is about 0.4 of its atom's shortest bond.", "A label such as Se2 counts that element's sites, in the structure's order.", "Without a U, the gap in r²SCAN+rVV10 of a compound with moments on an open d shell can be several times too narrow."], "caution": "Some of these results are doubtful; see the notes after them.", "values": {"magnetic_order": "antiferromagnetic", "kind_of_order_is_decided_in_this_method": true, "net_moment_μB_per_formula_unit": 0.0, "site_moments_μB": {"Mn": [4.15, -4.15], "Se2": [0.04, -0.04], "Se3": [0.04, -0.04]}, "list_of_orders": [{"order": "the ground state's order (spins opposed in all of the Mn–Mn pairs at 4.32 Å, half at 5.77 Å and none at 6.03 Å)", "energy_meV_per_magnetic_atom": -48}, {"order": "spins opposed in all of the Mn–Mn pairs at 4.32 Å, half at 5.77 Å and half at 6.03 Å", "energy_meV_per_magnetic_atom": -47}, {"order": "spins opposed in all of the Mn–Mn pairs at 4.32 Å, half at 5.77 Å and all at 6.03 Å", "energy_meV_per_magnetic_atom": -47}, {"order": "spins opposed in none of the Mn–Mn pairs at 4.32 Å, all at 5.77 Å and all at 6.03 Å", "energy_meV_per_magnetic_atom": -12.6}, {"order": "parallel spins", "energy_meV_per_magnetic_atom": 0}]}, "structure": {"cell": {"a": 8.972, "b": 4.302, "c": 17.705}, "sites": [["Ba", "4c", 0.2396, 0.25, 0.0408], ["Sr", "4c", 0.0774, 0.25, 0.7821], ["Mn", "4c", 0.1286, 0.25, 0.3639], ["Se", "4c", 0.0048, 0.25, 0.6016], ["Se", "4c", 0.1854, 0.25, 0.226], ["Se", "4c", 0.3823, 0.25, 0.4206]], "relaxed_in": "r²SCAN+rVV10", "starting_structure": "a calculated one from the Open Quantum Materials Database"}, "ground_state": {"method": "r²SCAN+rVV10", "program": "dft", "energy_above_hull_meV_per_atom": 12}, "notes_on_the_results": {"notes": ["By their coarse meshes of k-points, the list's energies can be several meV off.", "Spins are opposed in all of the Mn–Mn pairs at 4.30 Å and in half at 5.76 Å. The spins form (010) layers 2.2 Å apart, two up and two down.", "This is the lowest state found from ten collinear starts. The list's distances and energies, per Mn, are from rougher runs with fewer k-points, on the structure relaxed from parallel spins. With the two compared states relaxed and with the full k-points, this state lies 50 meV per Mn below parallel spins. The list leaves out further states, from −8.7 up."]}}